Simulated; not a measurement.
{"formula": "SrO", "space_group": "Fm-3m", "property": "an insulator's optical gap, which is its quasiparticle gap less the exciton's binding", "method": {"name": "G₀W₀ with the Bethe–Salpeter equation, starting from the crystal as relaxed in r²SCAN", "program": "dft", "as_run": ["Optical gap by G₀W₀ and the Bethe–Salpeter equation, in the DFT code, from r²SCAN's states on its structure from r²SCAN. Spin–orbit coupling, phonons and the ions' screening are left out."], "by_quantity": ["optical gap: G₀W₀ and the Bethe–Salpeter equation, for the lowest exciton, which may be dark or indirect; estimated for the indirect exciton, with the direct one at 5.26 eV"], "in_general": "The lowest singlet exciton's binding energy is taken off G₀W₀'s gap from r²SCAN, which copper can make 1 eV too low. Spin–orbit coupling, phonons and the ions' screening are left out. The result missed 45 measured optical gaps above 3 eV by 0.4 eV on average, against HSE06's 0.8. It was 0.3 eV too high in d⁰ and f⁰ oxides under 5 eV, probably partly because our basis is incomplete, and averaged 0.3 too low above 5 eV. The DFT code calculates the quasiparticle levels and solves the equation. Our own scripts extrapolate both in k-points and basis, subtract the binding from the gap, and use the Wannier–Mott formula for an exciton that is too wide.", "caveats": ["No parameter was fitted to measurement, but r²SCAN is G₀W₀'s usual start here because it came nearest to measured gaps in tests, which may have included this crystal."]}, "notes": ["Optical gap by G₀W₀ and the Bethe–Salpeter equation, in the DFT code, from r²SCAN's states on its structure from r²SCAN. Spin–orbit coupling, phonons and the ions' screening are left out."], "structure": {"cell": {"a": 5.16}, "sites": [["Sr", "4a", 0, 0, 0], ["O", "4b", 0.5, 0.5, 0.5]], "relaxed_in": "r²SCAN", "starting_structure": "a measured one from the Crystallography Open Database"}, "values": {"optical_gap_by_G₀W₀_and_the_Bethe–Salpeter_equation_in_eV": "5.13 (estimated for the indirect exciton, with the direct one at 5.26 eV)", "energy_of_the_lowest_direct_exciton_by_G₀W₀_and_the_Bethe–Salpeter_equation_in_eV": 5.26, "excess_of_the_least_direct_gap_over_the_band_gap_by_G₀W₀_before_the_exciton_in_eV": 0.13, "binding_energy_of_the_exciton_that_the_optical_gap_counts_in_eV": 0.48, "band_gap_by_G₀W₀_before_the_exciton_in_eV": 5.61, "is_found_to_have_a_dark_or_weak_lowest_exciton_with_no_bright_line_within_0.4_eV_(counted_as_no_if_its_brightness_isn't_calculated)": false}, "notes_on_the_results": {"notes": ["Band gap by G₀W₀: 5.61 eV, indirect, from Γ to X. The least direct gap is 5.74 eV, at X.", "On r²SCAN's bands, all moved by one shift, the equation binds the lowest singlet exciton by 0.52 eV below the least direct gap, with an electronic permittivity of 3.23 in the random-phase approximation, after numerical corrections to the 0.53 and 0.52 eV that meshes of 1000 and 1728 k-points give. On G₀W₀'s own levels, by a run on a coarse mesh, that becomes 0.48 eV.", "The lowest singlet (3 states alike) is dark, with an oscillator strength under 0.0001 per nm³. It sets the optical gap all the same, since it can still absorb a little, by itself or with a phonon. The first bright line lies about 7.5 meV above it.", "Optical gap: 5.13 eV, with a numerical error of about 0.07 eV. That is an estimate of the indirect exciton's energy. Only the direct exciton is calculated, which lies at 5.26 eV, and the indirect one is taken to be bound as strongly. A compact exciton gains less from an indirect gap, so the real edge may lie somewhat higher. Light makes an indirect exciton only with a phonon, so absorption begins weakly."], "on_the_method": {"caveats": ["Optical gap: 5.13 eV, with a numerical error of about 0.07 eV. That is an estimate of the indirect exciton's energy."], "uncertainty_of_the_calculation": {"optical gap": "0.07 eV"}}}, "run_times": {"this_calculation": ["G₀W₀@r²SCAN quasiparticle energies with their ground state, 6 runs (2 atoms): from 1 s (16 k-points, 86 bands, 100 eV screening cutoff) to 59 s (16 k-points, 1,154 bands, 600 eV screening cutoff) on 4 vCPUs (Intel Xeon), summing to 97 s.", "r²SCAN single point with band energies, 4 runs (2 atoms): from 1 s (7×7×7 k-mesh, bands at 9 k-points) to 2 s (10×10×10 k-mesh, bands at 53 k-points) on 4 vCPUs (Intel Xeon), summing to 5 s.", "r²SCAN DFPT permittivity and Born charges with their ground state (2 atoms, 7×7×7 k-mesh, 8×8×8 k-mesh for the field's response in a reduced basis, 12×12×12 k-mesh for the sum of the electric susceptibility): 12 s on 4 vCPUs (Intel Xeon).", "BSE@r²SCAN singlet and triplet excitons with their ground state and RPA screening, 5 runs (2 atoms): from 3 s (6×6×6 k-mesh, 3 valence and 2 conduction bands, 28 empty bands in the screening, 50 eV screening cutoff) to 77 s (12×12×12 k-mesh, 3 valence and 2 conduction bands, 28 empty bands in the screening, 50 eV screening cutoff) on 16 vCPUs (AMD EPYC), summing to 2.3 min.", "BSE@G₀W₀@r²SCAN singlet exciton with its quasiparticle energies and ground state (2 atoms, 10×10×10 k-mesh, 3 valence and 2 conduction bands, 78 empty bands in the screening, 100 eV screening cutoff): 2.0 min on 16 vCPUs (AMD EPYC).", "Together these used 76 vCPU-minutes."]}}